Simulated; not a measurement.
{"formula": "KAcS2", "space_group": "R-3m", "property": "spin–orbit splittings at the band edges", "method": {"name": "r²SCAN with spin–orbit coupling", "program": "dft", "known_error": "In our tests on 11 semiconductors with no atom heavier than tellurium, r²SCAN's split-off energies were typically 5% under the measured ones (in Carrier and Wei, arXiv:cond-mat/0403409), while its gaps are usually too narrow, and its spin splittings have had only one test against measurement (Sakano et al., arXiv:1205.3005)."}, "notes": ["The bands, and so the gap, were made self-consistent with spin–orbit coupling, with no atom moved.", "The crystal has an inversion, which with time reversal keeps every level twofold, so no band's spins are split.", "Coordinates of k are in the reciprocal axes of the conventional cell.", "The remaining notes are on the crystal's structure and ground state.", "The gap in r²SCAN+rVV10 is typically 20 to 30% too narrow, by our tests."], "values": {"r²SCAN_gap_without_the_coupling_eV": 3.23, "r²SCAN_gap_with_the_coupling_eV": 3.17, "valence_top_at": "Γ", "conduction_bottom_at": "zone-boundary point k = (0, 0.5, 1)", "valence_spin_splitting_meV": 0, "valence_spin_splitting_coefficient_α_eV_Å": 0, "conduction_spin_splitting_meV": 0, "conduction_spin_splitting_coefficient_α_eV_Å": 0}, "structure": {"cell": {"a": 4.41, "c": 21.858}, "sites": [["K", "3a", 0, 0, 0], ["Ac", "3b", 0, 0, 0.5], ["S", "6c", 0, 0, 0.2395]], "relaxed_in": "r²SCAN+rVV10", "starting_structure": "a calculated one from the Alexandria database"}, "ground_state": {"method": "r²SCAN+rVV10", "program": "dft", "energy_above_hull_meV_per_atom": 0, "magnetic_order": "none"}, "notes_on_the_results": {"notes": ["Without the coupling, the valence edge at Γ has three levels within 106 meV. With it, the second pair of levels there lies 107 meV lower than the first, and the third 229 meV lower. The closest fit to one threefold level has a split-off energy of 155 meV. That doesn't count as a value, since the fit misses one of the levels by 29 meV.", "Without the coupling, the conduction edge isn't a threefold level that lies clear of the other bands, so it gets no split-off energy."]}, "run_times": {"this_property": ["r²SCAN single point, 2 runs (4 atoms): 3 s (108 k-points) and 6 s (338 k-points) on 4 vCPUs (AMD EPYC).", "r²SCAN single point with band energies, 2 runs (4 atoms, 108 k-points): 4 s (bands at 23 k-points) and 7 s (bands at 69 k-points) on 4 vCPUs (AMD EPYC).", "r²SCAN+SOC single point with band energies (4 atoms, 108 k-points, with a search for the band edges over many further k-points): 16 s on 16 vCPUs (AMD EPYC).", "Together these used 5.6 vCPU-minutes."]}}